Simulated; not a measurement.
{"formula": "Th(NO3)2(OH)2·2H2O", "space_group": "C2/c", "property": "Seebeck coefficient against doping and temperature", "of": {"carriers": "electrons"}, "method": {"name": "Boltzmann equation at a constant relaxation time, on r²SCAN's bands with spin–orbit coupling and without rVV10", "program": "The DFT code and BoltzTraP2 26.3.1", "known_error": "In our only tests with gaps over 1 eV in r²SCAN, on three oxides and TiCoSb, whose gaps reach 2.2 eV, it fell short of all 14 measured coefficients, typically by a third."}, "notes": ["BoltzTraP2 interpolated the bands from 37 k-points that symmetry leaves distinct, and misses further points near the edges by about 2 meV.", "Each mass is that of one parabolic band with as many electrons and the same conductivity or Seebeck coefficient.", "The values without an axis are for grains of all orientations side by side. In so low a symmetry the axes are the conductivity's principal ones, which are found anew at each doping and temperature.", "While one sign of carrier conducts, the coefficient depends on how the relaxation time changes with energy, and not on its length. The second set of values has scattering in proportion to the density of states, which in doped crystals missed measurements by more, nearly always falling short, and sometimes had the wrong sign.", "The highest power factor is sought among the dopings of 10¹⁷ to 10²¹ per cm³ that give the coefficient the carriers' own sign, and leave the Fermi level within 0.5 eV of the gap.", "Doping only moves the Fermi level in the static crystal's bands, which is crude at 10²¹ per cm³. Phonon drag and polarons are left out, and whether the crystal can be so doped or so heated isn't calculated.", "The remaining notes are on the crystal's structure and ground state.", "The gap in r²SCAN+rVV10 is typically 20 to 30% too narrow, by our tests."], "caution": "Some of these results are doubtful; see the notes after them.", "structure": {"cell": {"a": 13.935, "b": 9.021, "c": 5.808, "beta": 102.33}, "sites": [["Th", "4e", 0, 0.1494, 0.25], ["N", "8f", 0.1689, 0.3697, 0.159], ["H", "8f", 0.0799, 0.3903, 0.6239], ["H", "8f", 0.1496, 0.0636, 0.9675], ["H", "8f", 0.1642, 0.274, 0.6594], ["O", "8f", 0.0784, 0.4013, 0.1364], ["O", "8f", 0.0862, 0.032, 0.9929], ["O", "8f", 0.0927, 0.2839, 0.6224], ["O", "8f", 0.1973, 0.247, 0.2516], ["O", "8f", 0.2245, 0.4569, 0.0914]], "relaxed_in": "r²SCAN+rVV10", "starting_structure": "a measured one from the Crystallography Open Database"}, "values": {"net_doping_per_cm3": [1e+18, 1e+19, 1e+20, 1e+21], "seebeck_coefficient_microvolt_per_K": {"300 K": [-700, -501, -304, -110], "600 K": [-753, -554, -356, -157], "900 K": [-783, -584, -386, -187]}, "seebeck_coefficient_with_scattering_by_density_of_states_microvolt_per_K": {"300 K": [-663, -465, -268, -87], "600 K": [-728, -530, -332, -136], "900 K": [-763, -564, -366, -167]}, "seebeck_coefficient_by_axis_microvolt_per_K": {"best conducting": {"300 K": [-694, -496, -297, -95], "600 K": [-744, -545, -347, -172], "900 K": [-798, -599, -401, -200]}, "second": {"300 K": [-717, -519, -322, -136], "600 K": [-770, -572, -373, -148], "900 K": [-773, -574, -376, -176]}, "third": {"300 K": [-675, -477, -277, -74], "600 K": [-723, -524, -326, -125], "900 K": [-761, -563, -364, -167]}}, "conductivity_over_relaxation_time_1e18_per_ohm_m_s": {"300 K": [0.0046, 0.046, 0.45, 3.9], "600 K": [0.0033, 0.033, 0.32, 2.8], "900 K": [0.0024, 0.024, 0.24, 2.1]}, "conductivity_over_relaxation_time_by_axis_1e18_per_ohm_m_s": {"best conducting": {"300 K": [0.0066, 0.066, 0.66, 5.5], "600 K": [0.0044, 0.044, 0.43, 3.9], "900 K": [0.0033, 0.033, 0.33, 3.0]}, "second": {"300 K": [0.005, 0.05, 0.5, 4.9], "600 K": [0.0042, 0.042, 0.42, 3.7], "900 K": [0.0031, 0.031, 0.31, 2.7]}, "third": {"300 K": [0.002, 0.02, 0.2, 1.4], "600 K": [0.0011, 0.011, 0.11, 0.86], "900 K": [0.00074, 0.0074, 0.073, 0.6]}}, "fermi_level_above_the_conduction_band_bottom_eV": {"300 K": [-0.15, -0.1, -0.03, 0.05], "600 K": [-0.36, -0.24, -0.12, 0.01], "900 K": [-0.59, -0.41, -0.23, -0.04]}, "conductivity_mass_in_electron_masses": {"300 K": [6.2, 6.2, 6.2, 7.2], "600 K": [8.6, 8.7, 8.8, 10], "900 K": [12, 12, 12, 13]}, "seebeck_mass_in_electron_masses": {"300 K": [4.9, 4.9, 4.9, 4.0], "600 K": [3.7, 3.7, 3.7, 3.2], "900 K": [3.1, 3.1, 3.1, 2.9]}, "highest_power_factor_over_relaxation_time_1e10_W_per_m_K2_s": {"300 K": 6.0, "600 K": 7.3, "900 K": 7.4}, "doping_at_that_power_factor_per_cm3": {"300 K": 4e+20, "600 K": 7e+20, "900 K": 9e+20}, "seebeck_coefficient_at_that_power_factor_microvolt_per_K": {"300 K": -180, "600 K": -193, "900 K": -197}, "gap_of_these_bands_eV": 4.14}, "ground_state": {"method": "r²SCAN+rVV10", "program": "dft", "energy_above_hull_meV_per_atom": 0, "magnetic_order": "none"}, "notes_on_the_results": {"notes": ["The electrons are so heavy that they may hop rather than move in bands, which the calculation assumes.", "The bands have a gap of 4.14 eV, against a gap of 4.15 eV without spin–orbit coupling. r²SCAN puts empty f bands too low and filled ones too high, so these results would be unreliable if the narrow f bands of Th lay near a band edge, which this calculation doesn't tell.", "Within 0.3 eV of their bottom, the conduction bands have minima at the zone-boundary point k = (1, 0, 0) (one valley), at the zone-boundary point k = (0.5, 0.5, 0) (one valley, 0.16 eV higher), at the zone-boundary point k = (1, 0, −0.5) (one valley, 0.23 eV higher) and at the zone-boundary point k = (0, 0, 0.5) (one valley, 0.30 eV higher). Here k is in the reciprocal axes of the conventional cell. Valleys with a barrier of under 15 meV between them count as one."]}, "run_times": {"this_property": ["r²SCAN single point (38 atoms, 32 k-points): 16 s on 4 vCPUs (AMD EPYC).", "r²SCAN single point (38 atoms, 112 k-points): 15 s on 16 vCPUs (AMD EPYC).", "r²SCAN single point with band energies, 3 runs (38 atoms, 32 k-points): from 8 s (bands at 15 k-points) to 16 s (bands at 78 k-points) on 16 vCPUs (AMD EPYC), summing to 38 s.", "r²SCAN+SOC single point with band energies, 2 runs (38 atoms, 32 k-points): 56 s (bands at 40 k-points) and 71 s (bands at 37 k-points) on 16 vCPUs (Intel Xeon).", "BoltzTraP2, band interpolation and Boltzmann transport (38 atoms, 19 bands, 37 irreducible k-points): 4 s on 4 vCPUs (Intel Xeon).", "BoltzTraP2, band interpolation and search for valleys (38 atoms, 19 bands, 37 irreducible k-points): 2 s on 4 vCPUs (Intel Xeon).", "Together these used 49 vCPU-minutes."]}}